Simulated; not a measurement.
{"formula": "CaBi2InO6", "space_group": "R3", "property": "band gap and magnetic moments under pressure", "method": {"name": "r²SCAN, from cells of slightly less and more volume with the shape and atoms relaxed, at 0 K", "program": "dft", "known_error": "In our tests of r²SCAN on nine mostly stiff crystals without moments, the gap's dE/d ln V was on average 1.0 eV from the measured one and its dE/dP 7 meV per GPa, though a soft crystal's error per GPa can be many times that, and those tests say nothing of a magnet's slopes."}, "notes": ["The slopes leave out spin–orbit coupling, which can change them.", "The remaining notes are on the crystal's structure and ground state.", "The gap of an oxide of Zn, Cd, In or tetravalent Sn in r²SCAN is often half the real one.", "r²SCAN can choose the wrong magnetic order, or give one to a crystal that really has none."], "caution": "Some of these results are doubtful; see the notes after them.", "values": {"gap_slope_with_pressure_meV_per_GPa": 25.3, "gap_slope_with_log_volume_eV": -2.82, "least_direct_gap_slope_with_log_volume_eV": -0.95, "log_moment_slope_with_log_volume": 0.14, "hydrostatic_bulk_modulus_GPa": 112}, "structure": {"cell": {"a": 5.817, "c": 15.148}, "sites": [["Ca", "3a", 0, 0, 0], ["Bi", "3a", 0, 0, 0.2146], ["Bi", "3a", 0, 0, 0.7208], ["In", "3a", 0, 0, 0.5069], ["O", "9b", 0.0344, 0.306, 0.1139], ["O", "9b", 0.0551, 0.674, 0.2757]], "relaxed_in": "r²SCAN", "starting_structure": "a calculated one from the Alexandria database"}, "ground_state": {"method": "r²SCAN", "program": "dft", "energy_above_hull_meV_per_atom": 76, "band_gap_eV": 0.17, "band_gap_with_spin_orbit_eV": 0.17, "magnetic_order": "ferromagnetic", "kind_of_order_is_decided_in_this_method": false}, "notes_on_the_results": {"notes": ["With 1% less and more volume (steps of 0.01 in ln V), and the shape and atoms relaxed, in the same magnetic order, the pressure changes by +1.13 and −1.10 GPa, which is a bulk modulus of 112 GPa. Each 1% of volume changes a by 0.20% and c by 0.59%.", "The r²SCAN gap changes by +30 meV when squeezed and by −26 meV when stretched, so dE/d ln V is −2.82 eV and dE/dP is 25.3 meV per GPa.", "The least direct gap changes by +10 meV when squeezed and by −9 meV when stretched, so its dE/d ln V is −0.95 eV and its dE/dP is 8.5 meV per GPa.", "The integral of the spin density's size, which is 0.11 μB per atom, changes by −0.14% when squeezed and by +0.15% when stretched, so d ln m/d ln V is 0.14. The net moment doesn't change.", "A slope of under 1 eV in the volume is within the method's error, so even its sign is unsure.", "The remaining notes are on the crystal's structure and ground state.", "The magnetic order is undecided, since the lowest states are too close to rank with confidence.", "The gap depends on the order: in r²SCAN and on the same k-points, another state, with opposed spins and no net moment, has a gap that is 0.23 eV wider.", "By the formula's charges, its Bi has a partly filled s shell, so in the real crystal those ions may split into two valences, and have no moments. In our tests the lowest forms of BaBiO₃, SrBiO₃ and BiO₂ had two Bi sites and no moments."]}, "run_times": {"this_property": ["r²SCAN relaxation in a fixed cell, 7 runs (10 atoms, 320 k-points, spin-polarised): from 8 s (1 step) to 33 s (3 steps) on 16 vCPUs (AMD EPYC), summing to 1.8 min.", "r²SCAN single point with band energies, 3 runs (10 atoms, 320 k-points, bands at 149 k-points, spin-polarised): 14 to 30 s each on 16 vCPUs, summing to 73 s.", "Together these used 48 vCPU-minutes."]}}